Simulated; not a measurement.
{"formula": "CdF2", "space_group": "Fm-3m", "property": "relaxed structure and ground state", "method": {"name": "r²SCAN+D3", "program": "dft", "in_general": "The crystal is relaxed with density functional theory in a plane-wave PAW code, using r²SCAN+D3, with spin. That is r²SCAN, a meta-GGA functional, with the D3(BJ) correction for dispersion forces. DFT starts from a learned potential's guess (PET-MAD or PET-OMat) where that lies near the starting structure, and from the starting structure too where the guess goes far. A few collinear magnetic orders are tried wherever a moment survives, and the relaxation keeps the starting symmetry unless such an order lowers it. All this is at 0 K, for perfectly ordered crystals, without zero-point energy, spin–orbit coupling or a Hubbard U. D3 adds an attraction between pairs of atoms, whose strength goes by their elements and their numbers of neighbours. It is used with Becke–Johnson damping and without its three-body term. D4 has one, but its pair terms differ too, since they depend on charges and have other fitted numbers. In the binding between layers, chains or molecules, that difference outweighed the triples in about half of 38 crystals that we compared. For some elements the pairs' strength can change abruptly with the number of neighbours, which put steps of up to 75 meV per atom in the energies of their measured crystals as we scaled the cells. Such steps turned up with Cr, Mn, Fe, Co, Ni, Ge, Mo, Tc, Ru, Pd, In, Sn, W, Re, Tl and Pb, though seldom with some of them."}, "structure": {"cell": {"a": 5.373}, "sites": [["Cd", "4a", 0, 0, 0], ["F", "8c", 0.25, 0.25, 0.25]], "relaxed_in": "r²SCAN+D3", "starting_structure": "a measured one from the Crystallography Open Database", "before_relaxation": {"space_group": "Fm-3m", "cell": {"a": 5.388}, "sites": [["Cd", "4a", 0, 0, 0], ["F", "8c", 0.25, 0.25, 0.25]]}}, "values": {"volume_Å3_per_atom": 12.93, "density_g_per_cm3": 6.44, "formation_energy_eV_per_atom": -2.505, "band_gap_eV": 3.83, "least_direct_gap_eV": 4.33, "magnetic_order": "none"}, "measured": ["Measured at an unlisted temperature: a = 5.388 Å (Wyckoff, Crystal Structures, volume 1, 1963; COD 9009006). The relaxed volume is 0.8% smaller."], "notes_on_the_results": {"notes": ["Relaxed CdF₂: space group Fm-3m, 3 atoms in the primitive cell, 12.93 Å³ per atom, 6.44 g/cm³", "Neighbours: Cd has 8 F at 2.33 Å [CdF₈ cube]. F has 4 Cd at 2.33 Å. The shortest Cd–Cd distance is 3.80 Å.", "Formation energy: −2.505 eV per atom, from hcp Cd (space group P6_3/mmc) and F₂ molecules.", "Magnetism: no moments survive from a start with parallel spins.", "Band gap (r²SCAN+D3): 3.83 eV, indirect, from W to Γ. The least direct gap is 4.33 eV, at Γ."]}, "run_times": {"this_calculation": ["r²SCAN+D3 single point, 2 runs (3 atoms): 2 s (6×6×6 k-mesh, spin-polarised) and 4 s (1,024 k-points) on 4 vCPUs (Intel Xeon).", "r²SCAN+D3 relaxation (3 atoms, 6×6×6 k-mesh, 3 steps): 2 s on 4 vCPUs (Intel Xeon).", "r²SCAN+D3 single point with band energies, 2 runs (3 atoms, 6×6×6 k-mesh): 2 s (bands at 68 k-points) and 3 s (bands at 15 k-points) on 4 vCPUs (Intel Xeon).", "s-dftd3, D3 dispersion energies at several volumes (3 atoms): 2 s on 4 vCPUs (AMD EPYC).", "Together these used 60 vCPU-seconds."]}}